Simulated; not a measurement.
{"molecule": "MoCp2(OMe)", "what": "How bis(cyclopentadienyl)(methoxo)molybdenum ionises, takes up an electron and breaks into ions, in the gas", "formula": "C11H13MoO", "ligands": {"Cp": "cyclopentadienyl", "OMe": "methoxo"}, "about": "Each species is calculated as one molecule in vacuum, in its lowest form found. Molecules are chosen to fill series, and some have never been made.", "series": ["The ions of MoCp2X, in the gas", "The ions of MoCpₙ(OMe), in the gas", "The ions of MoCp₃₋ₙ(OMe)ₙ, in the gas", "The ions of MoCp2(OMe)ₙ, in the gas", "Ions by the loss of Cp from MoCp2X, in the gas", "Ions by the loss of Cp from MoCp2(OMe)ₙ, in the gas", "Ions by the loss of X from MoCp2X, in the gas", "Ions by the loss of OMe from MoCpₙ(OMe), in the gas", "Ions by the loss of OMe from MoCp₃₋ₙ(OMe)ₙ, in the gas"], "method": {"program": "PySCF 2.15.1, with density fitting. Our own code converges most of its orbitals, by direct minimisation, moves the atoms, and does some of its sums in a faster order.", "structures": "Relaxed in ωB97X-D3(BJ) and def2-TZVP (def2-SVP on C and H past 12 atoms), with core potentials beyond Kr, and with diffuse s and p functions for an anion. Differences of its forces gave the harmonic vibrations. Hirshfeld's charges and spins rest on spherical, spin-restricted Hartree–Fock atoms in their ground configurations, with fractional fillings.", "search": "A neutral's shapes, conformers and spins were searched with the learned potential OrbMol-v2, and then with DFT. Each ion was relaxed in its likely spins, first in def2-SVP, from the neutral's structure, from forms that the potential proposed and, with up to 8 atoms, from stretched and bent ones. It's the lowest form that any start reached, even if its bonds changed. Other isomers weren't searched for, and may lie lower.", "energies": "Differences of single points on those structures, with all electrons and scalar relativity (X2C), in x2c-TZVPPall with diffuse s, p and d functions (on H, x2c-TZVPall with a diffuse s). Each electronic state is the lowest found in ωB97X-D3(BJ), and the other methods start from it. Open shells are unrestricted, and so is a singlet where that was found to lower it. The main method is ωB97M-V, whose VV10 term is added after convergence, and B2GP-PLYP is a double hybrid. Each species has the spin that is lowest in ωB97M-V, unless all three other functionals put another lower. PBE0, and r²SCAN more so, tend to spread a hole or an extra electron too widely, which makes such ions too stable. An anion counts only if it holds its electron, in ωB97M-V and at its own structure, since the energy of one that doesn't depends on the basis.", "shared_terms": "Every method's value includes the same spin–orbit shift, from two-component X2C with Boettger's screening, in a split-valence basis, with 30% exact and 70% non-collinear Slater exchange, whose spin part is scaled where a transition metal's spin would otherwise change. In tests that scaling itself lowered a state by up to 0.14 eV (2% of an ionisation energy), and which states had it isn't recorded. The shift can also miss much of a degenerate level's lowering, which matters most in small radicals of heavy metals. Adiabatic values and thresholds are for 0 K, with the same unscaled zero-point energies. Vertical ones have none. An affinity is positive where the anion lies below the neutral.", "neutrals_whose_search_was_refined_in_PBE0-D3(BJ)_in_dft": ["Cp", "MoCp2", "OCH3"]}, "checks_against_measurements": ["On 24 measured vertical ionisation energies of transition metals' compounds (d⁰ and d¹⁰ halides and oxides, metallocenes and two carbonyls), ωB97M-V is off by a mean of 0.22 eV (2.3%), which passes the limit of 5% that was set beforehand, as do its trends. It had no case like this one, so this counts as unchecked.", "On 23 measured adiabatic ionisation energies of transition metals' compounds (small oxides, carbonyls, Cp compounds and three monofluorides), ωB97M-V is off by a mean of 0.22 eV (2.9%), which passes the limit of 5% that was set beforehand, as do its trends. It had no case like this one, so this counts as unchecked.", "On 36 measured adiabatic electron affinities of transition metals' compounds (mostly oxides and carbonyls, with only two halides), ωB97M-V is off by a mean of 0.20 eV (9.8%), which passes the limit of 12% that was set beforehand, as do its trends. It had no case like this one, so this counts as unchecked.", "On 14 measured vertical detachment energies (two thirds of them of metal halides' closed-shell anions), ωB97M-V is off by a mean of 0.13 eV (2.7%), but that is too few to judge. It gave no value for 1 more. Its mean signed error is -2.0%, and its largest is 0.22 eV. Its differences between related molecules are 17% off, and 5 of the 5 that are clearly not zero have the right sign. The other methods' mean errors are PBE0-D3(BJ) 11.1% on 14, r²SCAN-D4 15.0% on 14, B2GP-PLYP-D3(BJ) 5.4% on 14, CCSD(T) 1.2% on 14.", "On 16 measured thresholds of dissociative ionisation (of halomethanes, three hydrides and three carbonyls), ωB97M-V is off by a mean of 0.25 eV (2.1%), which passes the limit of 3% that was set beforehand, as do its trends. It had no case like this one, so this counts as unchecked.", "Vertical affinities and the other thresholds have no check of their own."], "check_of_the_search": "120 of these molecules, of up to 25 atoms, were drawn at random and calculated again from other starts, with twice the search. Of 63 main-group ones, 59 kept their ionisation energies and adiabatic affinity within 0.05 eV (about 0.5% of an ionisation energy), and in 1 a value changed by over 0.2 eV or only one search found the ion. Of 57 with a transition metal, 54 kept their ionisation energies and adiabatic affinity within 0.05 eV (about 0.5% of an ionisation energy), and in none a value changed by over 0.2 eV or only one search found the ion.", "check_in_a_second_code": "Psi4 1.11 repeated ωB97M-V's single points for 56 small molecules drawn at random, from its own first guess and with no search for the electronic state. Of 99 adiabatic ionisation energies and affinities, 88 agree within 0.02 eV (about 0.2% of an ionisation energy, or 1% of an affinity), and 9 differ by over 0.1 eV. In 8 of those Psi4's total energies are the higher, as they would be if it stopped in a higher state. The median difference is 0.3 meV. ", "doubts": ["Some of these results are doubtful; see the notes after them."], "ionisation": {"vertical_ionisation_energy": {"eV": {"ωB97M-V": 6.14, "PBE0-D3(BJ)": 6.0, "r²SCAN-D4": 5.99, "B2GP-PLYP-D3(BJ)": 6.08}, "agreement": "They agree on its sign, and span 0.15 eV (2% of ωB97M-V's).", "of_which_eV": {"spin–orbit": 0.0}}, "adiabatic_ionisation_energy": {"eV": {"ωB97M-V": 5.51, "PBE0-D3(BJ)": 5.5, "r²SCAN-D4": 5.49, "B2GP-PLYP-D3(BJ)": 5.3}, "agreement": "They agree on its sign, and span 0.21 eV (4% of ωB97M-V's).", "of_which_eV": {"zero-point": 0.07, "spin–orbit": 0.0}}, "the_ion's_relaxation_from_the_neutral's_structure_in_ωB97M-V_eV": -0.7, "the_orbital_that_is_emptied_in_ωB97M-V": {"percent_on": {"Mo 4d": 79, "C 2p": 14}, "rms_radius_Å": 1.5, "without_that_electron_it_is_a": "triplet"}}, "attachment": {"vertical_electron_affinity": {"eV": {"ωB97M-V": 0.42, "PBE0-D3(BJ)": 0.4, "r²SCAN-D4": 0.42, "B2GP-PLYP-D3(BJ)": 0.57}, "agreement": "They agree on its sign, and span 0.17 eV (40% of ωB97M-V's).", "of_which_eV": {"spin–orbit": 0.0}}, "adiabatic_electron_affinity": {"eV": {"ωB97M-V": 0.78, "PBE0-D3(BJ)": 0.77, "r²SCAN-D4": 0.78, "B2GP-PLYP-D3(BJ)": 0.95}, "agreement": "They agree on its sign, and span 0.18 eV (23% of ωB97M-V's).", "of_which_eV": {"zero-point": 0.11, "spin–orbit": 0.0}}, "anion's_vertical_detachment_energy": {"eV": {"ωB97M-V": 1.03, "PBE0-D3(BJ)": 0.97, "r²SCAN-D4": 0.98, "B2GP-PLYP-D3(BJ)": 1.16}, "agreement": "They agree on its sign, and span 0.19 eV (18% of ωB97M-V's).", "of_which_eV": {"spin–orbit": 0.0}}, "the_ion's_relaxation_from_the_neutral's_structure_in_ωB97M-V_eV": -0.26, "the_extra_electron's_orbital_in_the_relaxed_anion_in_ωB97M-V": {"percent_on": {"Mo 4d": 74, "C 2p": 18}, "rms_radius_Å": 1.7, "without_that_electron_it_is_a": "doublet"}}, "breaking": {"a_threshold_is": "The least energy that an electron has to bring, for two parts at rest in their lowest forms. An ion can appear later than that, since no barrier or rate of breaking is calculated, and attachment happens only at the molecule's resonances, which aren't calculated either. A negative threshold means that the step gives out energy. To break a bond into neutrals or an ion pair, an electron usually has to excite the molecule first, which can take several eV more than the energy given. Only the breaks that are listed were calculated, and another, such as one within a ligand or the loss of H2 or HX, may need less.", "breaks": [{"parts": [{"species": "MoCp(OMe)", "name": "(cyclopentadienyl)(methoxo)molybdenum", "spins": {"MoCp(OMe)": "triplet", "MoCp(OMe)⁺": "quartet", "MoCp(OMe)⁻": "doublet"}, "in_ωB97M-V_eV": {"adiabatic ionisation energy": 6.01, "adiabatic electron affinity": 0.41}}, {"species": "Cp", "name": "cyclopentadienyl radical", "spins": {"Cp": "doublet", "Cp⁺": "triplet", "Cp⁻": "singlet"}, "in_ωB97M-V_eV": {"adiabatic ionisation energy": 8.32, "adiabatic electron affinity": 1.78}}], "thresholds": [{"bond dissociation energy at 0 K": "MoCp2(OMe) → MoCp(OMe) + Cp", "eV": {"ωB97M-V": 3.23, "PBE0-D3(BJ)": 3.11, "r²SCAN-D4": 3.1, "B2GP-PLYP-D3(BJ)": 3.39}, "agreement": "They agree on its sign, and span 0.29 eV (9% of ωB97M-V's).", "of_which_eV": {"zero-point": -0.24, "spin–orbit": 0.0}}, {"dissociative ionisation": "e⁻ + MoCp2(OMe) → MoCp(OMe)⁺ + Cp + 2 e⁻", "eV": {"ωB97M-V": 9.23, "PBE0-D3(BJ)": 8.99, "r²SCAN-D4": 8.95, "B2GP-PLYP-D3(BJ)": 9.33}, "agreement": "They agree on its sign, and span 0.38 eV (4% of ωB97M-V's).", "of_which_eV": {"zero-point": -0.17, "spin–orbit": 0.0}, "dissociation_energy_of_MoCp2(OMe)⁺_into_these_in_ωB97M-V_eV": 3.72}, {"dissociative ionisation": "e⁻ + MoCp2(OMe) → MoCp(OMe) + Cp⁺ + 2 e⁻", "eV": {"ωB97M-V": 11.55, "PBE0-D3(BJ)": 11.35, "r²SCAN-D4": 11.3, "B2GP-PLYP-D3(BJ)": 11.58}, "agreement": "They agree on its sign, and span 0.28 eV (2% of ωB97M-V's).", "of_which_eV": {"zero-point": -0.16, "spin–orbit": 0.0}, "dissociation_energy_of_MoCp2(OMe)⁺_into_these_in_ωB97M-V_eV": 6.03}, {"dissociative attachment": "e⁻ + MoCp2(OMe) → MoCp(OMe)⁻ + Cp", "eV": {"ωB97M-V": 2.82, "PBE0-D3(BJ)": 2.81, "r²SCAN-D4": 2.74, "B2GP-PLYP-D3(BJ)": 3.31}, "agreement": "They agree on its sign, and span 0.57 eV (20% of ωB97M-V's).", "of_which_eV": {"zero-point": -0.29, "spin–orbit": 0.0}, "dissociation_energy_of_MoCp2(OMe)⁻_into_these_in_ωB97M-V_eV": 3.6}, {"dissociative attachment": "e⁻ + MoCp2(OMe) → MoCp(OMe) + Cp⁻", "eV": {"ωB97M-V": 1.45, "PBE0-D3(BJ)": 1.37, "r²SCAN-D4": 1.41, "B2GP-PLYP-D3(BJ)": 1.55}, "agreement": "They agree on its sign, and span 0.18 eV (12% of ωB97M-V's).", "of_which_eV": {"zero-point": -0.23, "spin–orbit": 0.0}, "dissociation_energy_of_MoCp2(OMe)⁻_into_these_in_ωB97M-V_eV": 2.23}, {"ion pair": "e⁻ + MoCp2(OMe) → MoCp(OMe)⁺ + Cp⁻ + e⁻", "eV": {"ωB97M-V": 7.45, "PBE0-D3(BJ)": 7.25, "r²SCAN-D4": 7.26, "B2GP-PLYP-D3(BJ)": 7.49}, "agreement": "They agree on its sign, and span 0.24 eV (3% of ωB97M-V's).", "of_which_eV": {"zero-point": -0.17, "spin–orbit": 0.0}}]}, {"parts": [{"species": "MoCp2", "name": "bis(cyclopentadienyl)molybdenum", "spins": {"MoCp2": "triplet", "MoCp2⁺": "quartet", "MoCp2⁻": "doublet"}, "in_ωB97M-V_eV": {"adiabatic ionisation energy": 5.86, "adiabatic electron affinity": 0.45}}, {"species": "OCH3", "name": "methoxy radical", "spins": {"OCH3": "doublet", "OCH3⁺": "singlet", "OCH3⁻": "singlet"}, "in_ωB97M-V_eV": {"adiabatic ionisation energy, to OCH3⁺ (rearranged)": 7.17, "adiabatic electron affinity": 1.46}, "notes": ["OCH3⁺ has 1 stretched or broken C–H bond (1.89 Å) and 1 new O–H contact at a bonding distance (0.98 Å).", "In the search's def2-SVP, the lowest form with the neutral's bonds is a triplet 3.5 eV higher, which may not be a minimum."]}], "thresholds": [{"bond dissociation energy at 0 K": "MoCp2(OMe) → MoCp2 + OCH3", "eV": {"ωB97M-V": 2.64, "PBE0-D3(BJ)": 2.53, "r²SCAN-D4": 2.66, "B2GP-PLYP-D3(BJ)": 2.83}, "agreement": "They agree on its sign, and span 0.30 eV (11% of ωB97M-V's).", "of_which_eV": {"zero-point": -0.21, "spin–orbit": 0.0}}, {"dissociative ionisation": "e⁻ + MoCp2(OMe) → MoCp2⁺ + OCH3 + 2 e⁻", "eV": {"ωB97M-V": 8.5, "PBE0-D3(BJ)": 8.33, "r²SCAN-D4": 8.5, "B2GP-PLYP-D3(BJ)": 8.73}, "agreement": "They agree on its sign, and span 0.40 eV (5% of ωB97M-V's).", "of_which_eV": {"zero-point": -0.14, "spin–orbit": 0.0}, "dissociation_energy_of_MoCp2(OMe)⁺_into_these_in_ωB97M-V_eV": 2.99}, {"dissociative ionisation": "e⁻ + MoCp2(OMe) → MoCp2 + OCH3⁺ (rearranged) + 2 e⁻", "eV": {"ωB97M-V": 9.82, "PBE0-D3(BJ)": 9.89, "r²SCAN-D4": 10.11, "B2GP-PLYP-D3(BJ)": 10.0}, "agreement": "They agree on its sign, and span 0.29 eV (3% of ωB97M-V's).", "of_which_eV": {"zero-point": -0.09, "spin–orbit": 0.0}, "dissociation_energy_of_MoCp2(OMe)⁺_into_these_in_ωB97M-V_eV": 4.3}, {"dissociative attachment": "e⁻ + MoCp2(OMe) → MoCp2⁻ + OCH3", "eV": {"ωB97M-V": 2.19, "PBE0-D3(BJ)": 2.04, "r²SCAN-D4": 2.16, "B2GP-PLYP-D3(BJ)": 2.07}, "agreement": "They agree on its sign, and span 0.15 eV (7% of ωB97M-V's).", "of_which_eV": {"zero-point": -0.31, "spin–orbit": 0.0}, "dissociation_energy_of_MoCp2(OMe)⁻_into_these_in_ωB97M-V_eV": 2.97}, {"dissociative attachment": "e⁻ + MoCp2(OMe) → MoCp2 + OCH3⁻", "eV": {"ωB97M-V": 1.18, "PBE0-D3(BJ)": 1.15, "r²SCAN-D4": 1.28, "B2GP-PLYP-D3(BJ)": 1.33}, "agreement": "They agree on its sign, and span 0.18 eV (15% of ωB97M-V's).", "of_which_eV": {"zero-point": -0.24, "spin–orbit": 0.0}, "dissociation_energy_of_MoCp2(OMe)⁻_into_these_in_ωB97M-V_eV": 1.96}, {"ion pair": "e⁻ + MoCp2(OMe) → MoCp2⁺ + OCH3⁻ + e⁻", "eV": {"ωB97M-V": 7.04, "PBE0-D3(BJ)": 6.96, "r²SCAN-D4": 7.12, "B2GP-PLYP-D3(BJ)": 7.23}, "agreement": "They agree on its sign, and span 0.27 eV (4% of ωB97M-V's).", "of_which_eV": {"zero-point": -0.17, "spin–orbit": 0.01}}]}], "notes": ["In ωB97M-V the lowest dissociative ionisation here is e⁻ + MoCp2(OMe) → MoCp2⁺ + OCH3 + 2 e⁻, at 8.50 eV. It's the lowest in the other methods too.", "In ωB97M-V the lowest dissociative attachment here is e⁻ + MoCp2(OMe) → MoCp2 + OCH3⁻, at 1.18 eV. It's the lowest in the other methods too."]}, "structures": [{"species": "MoCp2(OMe)", "spin": "doublet", "⟨S²⟩_in_ωB97M-V": 0.76, "spins_relaxed": ["doublet", "quartet"], "starts_relaxed": {"by the learned potential": 38, "by DFT": 5}, "in_ωB97X-D3(BJ)": {"parts": [{"part": "Mo", "count": 1, "Hirshfeld_charge_e": 0.47, "Hirshfeld_spin": 0.74}, {"part": "Cp", "count": 2, "distances_Å": {"Mo–C": [2.256, 2.289, 2.3, 2.34, 2.346]}, "Hirshfeld_charge_e": -0.08, "Hirshfeld_spin": 0.1}, {"part": "OMe", "count": 1, "distances_Å": {"Mo–O": 1.977}, "Hirshfeld_charge_e": -0.31, "Hirshfeld_spin": 0.07}], "angles_degrees": {"Cp–Mo–Cp": [144], "Cp–Mo–O": [108]}, "zero_point_energy_eV": 5.791, "atoms_Å": "Mo 0.000 0.000 0.000; C -0.253 2.162 0.592; C -1.036 1.965 -0.598; C -2.071 1.064 -0.240; C -1.939 0.694 1.124; C -0.803 1.371 1.647; H 0.595 2.837 0.682; H -0.914 2.472 -1.553; H -2.804 0.646 -0.927; H -2.569 -0.016 1.658; H -0.446 1.326 2.675; C 1.897 -0.399 1.217; C 2.174 0.566 0.201; C 2.025 -0.053 -1.087; C 1.676 -1.404 -0.833; C 1.593 -1.627 0.565; H 1.949 -0.240 2.293; H 2.489 1.593 0.372; H 2.227 0.397 -2.057; H 1.420 -2.140 -1.594; H 1.304 -2.559 1.049; C -1.217 -1.265 -2.433; O -1.033 -1.316 -1.053; H -0.259 -1.307 -2.992; H -1.834 -2.123 -2.762; H -1.732 -0.337 -2.759"}}, {"species": "MoCp2(OMe)⁺", "spin": "singlet", "spins_relaxed": ["singlet", "triplet"], "starts_relaxed": {"by the learned potential": 60, "by DFT": 5}, "in_ωB97X-D3(BJ)": {"parts": [{"part": "Mo", "count": 1, "Hirshfeld_charge_e": 0.6}, {"part": "Cp", "count": 1, "distances_Å": {"Mo–C": [2.291, 2.293, 2.296, 2.344, 2.347]}, "Hirshfeld_charge_e": 0.23}, {"part": "Cp", "count": 1, "distances_Å": {"Mo–C": [2.272, 2.285, 2.288, 2.329, 2.332]}, "Hirshfeld_charge_e": 0.24}, {"part": "OMe", "count": 1, "distances_Å": {"Mo–O": 1.85}, "Hirshfeld_charge_e": -0.06}], "angles_degrees": {"Cp–Mo–Cp": [139], "Cp–Mo–O": [109, 112]}, "zero_point_energy_eV": 5.866, "atoms_Å": "Mo 0.000 0.000 0.000; C -0.057 1.971 1.169; C -0.564 2.222 -0.143; C -1.785 1.502 -0.257; C -1.999 0.782 0.940; C -0.915 1.037 1.827; H 0.811 2.450 1.614; H -0.147 2.904 -0.882; H -2.406 1.447 -1.151; H -2.813 0.079 1.121; H -0.816 0.667 2.846; C 1.789 -0.846 1.149; C 2.164 0.404 0.562; C 2.095 0.294 -0.863; C 1.734 -1.049 -1.148; C 1.548 -1.742 0.075; H 1.772 -1.091 2.210; H 2.508 1.277 1.109; H 2.356 1.061 -1.590; H 1.566 -1.456 -2.146; H 1.213 -2.775 0.182; C -1.259 -2.392 -1.586; O -1.128 -1.182 -0.868; H -0.291 -2.905 -1.705; H -1.956 -3.049 -1.045; H -1.678 -2.169 -2.579"}}, {"species": "MoCp2(OMe)⁻", "spin": "singlet", "spins_relaxed": ["singlet", "triplet"], "starts_relaxed": {"by the learned potential": 60, "by DFT": 5}, "in_ωB97X-D3(BJ)": {"parts": [{"part": "Mo", "count": 1, "Hirshfeld_charge_e": 0.41}, {"part": "Cp", "count": 2, "distances_Å": {"Mo–C": [2.215, 2.218, 2.305, 2.31, 2.319]}, "Hirshfeld_charge_e": -0.49}, {"part": "OMe", "count": 1, "distances_Å": {"Mo–O": 2.089}, "Hirshfeld_charge_e": -0.43}], "angles_degrees": {"Cp–Mo–Cp": [148], "Cp–Mo–O": [106]}, "zero_point_energy_eV": 5.686, "atoms_Å": "Mo 0.000 0.000 0.000; C -0.338 2.126 0.520; C -1.258 1.850 -0.554; C -2.153 0.860 -0.057; C -1.847 0.517 1.288; C -0.698 1.310 1.648; H 0.454 2.875 0.496; H -1.300 2.344 -1.524; H -2.900 0.347 -0.663; H -2.397 -0.170 1.929; H -0.223 1.326 2.629; C 1.802 -0.331 1.250; C 2.157 0.488 0.123; C 2.016 -0.301 -1.076; C 1.566 -1.582 -0.649; C 1.437 -1.639 0.766; H 1.856 -0.038 2.298; H 2.531 1.512 0.164; H 2.266 0.002 -2.092; H 1.251 -2.378 -1.323; H 1.164 -2.507 1.363; C -1.097 -1.048 -2.582; O -1.059 -1.314 -1.232; H -0.088 -1.029 -3.063; H -1.692 -1.824 -3.122; H -1.560 -0.061 -2.831"}}], "notes_on_the_results": {"doubts": ["In the reference determinant of B2GP-PLYP-D3(BJ), MoCp(OMe)⁻ is a mixture of spins (⟨S²⟩ is 1.50, against 0.75 for a pure doublet), which makes B2GP-PLYP-D3(BJ) less sure.", "In B2GP-PLYP-D3(BJ), MoCp(OMe)⁻ slid away from the electronic state that it started in."]}, "run_times": ["search over shapes, conformers and spins, with the learned potential OrbMol-v2, 2 runs (16 to 26 atoms): 126 to 273 s each on 4 vCPUs (AMD EPYC).", "ωB97X-D3(BJ) relaxations of a neutral species, with its vibrations, and its single points in four functionals and with spin–orbit coupling, and its ions at that structure, its Hartree–Fock orbitals and its dipole in small fields, in PySCF, 2 runs (21 to 26 atoms): 2,589 to 4,953 s each on 16 vCPUs (AMD EPYC, Intel Xeon).", "search over the ions' shapes, conformers and spins, with the learned potential OrbMol-v2, 5 runs (5 to 26 atoms): 28 to 684 s each on 4 vCPUs (AMD EPYC, Intel Xeon).", "ωB97X-D3(BJ) relaxations of a cation, with its vibrations, and its single points in four functionals and with spin–orbit coupling, in PySCF, 2 runs (21 to 26 atoms): 1,775 to 3,781 s each on 16 vCPUs (AMD EPYC).", "ωB97X-D3(BJ) relaxations of an anion, with its vibrations, and its single points in four functionals and with spin–orbit coupling, in PySCF, 2 runs (21 to 26 atoms): 2,529 to 3,688 s each on 16 vCPUs (AMD EPYC).", "ωB97X-D3(BJ) relaxations of a neutral species, with its vibrations, and its single points in four functionals and with spin–orbit coupling, and its ions at that structure, its Hartree–Fock orbitals and its dipole in small fields, in PySCF (16 atoms): 2,303 s on 8 vCPUs (AMD EPYC).", "ωB97X-D3(BJ) relaxations of a cation, with its vibrations, and its single points in four functionals and with spin–orbit coupling, in PySCF (16 atoms): 2,054 s on 8 vCPUs (AMD EPYC).", "ωB97X-D3(BJ) relaxations of an anion, with its vibrations, and its single points in four functionals and with spin–orbit coupling, in PySCF (16 atoms): 2,352 s on 8 vCPUs (AMD EPYC).", "ωB97X-D3(BJ) relaxations of a neutral species, with its vibrations, and its single points in four functionals and with spin–orbit coupling, and its ions at that structure, its Hartree–Fock orbitals and its dipole in small fields, in PySCF, 2 runs (5 to 10 atoms): 64 to 519 s each on 4 vCPUs (AMD EPYC).", "ωB97X-D3(BJ) relaxations of a cation, with its vibrations, and its single points in four functionals and with spin–orbit coupling, in PySCF, 2 runs (5 to 10 atoms): 71 to 537 s each on 4 vCPUs (AMD EPYC).", "ωB97X-D3(BJ) relaxations of an anion, with its vibrations, and its single points in four functionals and with spin–orbit coupling, in PySCF, 2 runs (5 to 10 atoms): 70 to 441 s each on 4 vCPUs (AMD EPYC)."]}